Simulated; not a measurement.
{"property": "core-level binding energies and their shifts (XPS)", "surface": "bare C54-TiSi₂(001)", "species": "GeH4 (germane), adsorbed whole. 2 of its H are each bonded to 1 Ti of the surface; its Ge is bonded to 2 Si and 2 Ti of the surface.", "structure_from": "r²SCAN+rVV10 in our DFT code relaxed it, after a search with a learned potential. It's the lowest structure found in which the adsorbate stays whole, but the search also met a lower product of a reaction. In that functional it lies at -0.58 eV from the clean slab and the free adsorbate.", "series": ["Core levels after adsorption of the hydrides of Ge, As, Se and Br on bare C54-TiSi₂(001), changing the element", "Core levels after adsorption of the compounds MH4 on bare C54-TiSi₂(001), changing the central atom M", "Core levels after adsorption of GeH4 on bare silicides and aluminides, changing the compound"], "slab": "The slab was cut from the bulk crystal, with 4 atomic layers. The lowest 2 are held at the bulk's places. Here its cell has 32 Ti, 64 Si, Ge and 4 H in all, on 1.57 nm², which makes 0.64 of the added species per nm². This four-layer slab takes a slight (2×1) distortion, which is calculated and not a measured one. The clean face is metastable, as a rearranged form of a slab of 96 atoms lies about 1.1 eV lower in r²SCAN+rVV10.", "definition": "A binding energy is the energy that takes one electron out of that atom's core shell, with the other electrons relaxed and the nuclei held, as in the main line of an X-ray photoelectron spectrum (XPS). It counts from the Fermi level. For a shift from a gas, the clean face's work function is added. A shift is this line less the other, so that a positive one is a higher binding energy. Its initial-state part is the change in the depth of the shell's Kohn–Sham level without a hole, and its final-state part is the rest, which is negative where the hole is better screened. Satellites, multiplets and vibrations are left out.", "method": "Plane-wave PAW DFT in VASP 6.6.1, in r²SCAN, RPBE and PBEsol, all on that one structure, with a cutoff of 450 eV, real-space projectors, Gaussian smearing of 0.15 eV, a Γ-centred 3×3 mesh, and the Coulomb kernel cut off across the vacuum. The PAW files are Ti_sv, Si_GW, Ge_d and H. Each energy is the difference of two self-consistent total energies, with and without the hole (ΔSCF). The hole is spherical and has no spin, and the rest of the core is frozen. The runs have no spin. The electron goes to the Fermi level. Our own classical correction, for a charge and its mirror image with the calculated dipole, takes out the repulsion of the hole's periodic images. Ge's 3d shell is in the valence, so a hole in its 3p shell stands in for one in 3d. Charges are Bader's, from critic2, and count the hole's own. They're only a rough guide to a shift, since a hole makes its atom's basin swell, and the border between two atoms of one element moves easily. So a species' gain of Bader electrons overstates what the hole draws from the slab, most of all where its atom is bonded to the surface. A bond here is a distance within about 0.4 Å of the sum of two covalent radii.", "scale": "The calculation gives only differences, so each functional is made to match one measured line of each element, which no shift depends on: Ge 3d5/2 at 36.85 eV in GeH4 gas (our estimate from the unresolved doublet's 36.9 eV in Perry and Jolly, 1973, on a later calibration); Ti 2p3/2 at 453.8 eV from the Fermi level in titanium (as given by the X-Ray Data Booklet); Si 2p3/2 at 107.1 eV in SiH4 gas (our estimate from the 107.3 eV that Ozaki et al., 2016 give for Si 2p, which we take for the doublet's centre).", "known_errors": "Our lab check was on faces of metals, clean and with atoms or small molecules. r²SCAN missed 19 measured shifts of the substrate's own top atoms by 0.07 eV on average, or 20% of their mean size (RPBE by 0.06 eV and PBEsol by 0.06 eV), and by 0.1 at most, and had the right sign in 15 of the 15 of 0.2 eV or more. It missed 34 binding energies by 0.20 eV on average, or 0.05% (RPBE by 0.26 eV and PBEsol by 0.27 eV), and by 0.7 at most. In a change of those from one species or surface to another it missed by 0.29 eV, or 23% of the changes' mean size. That met our own marks. It had no case like this one, with such a species on this sort of substrate, so these values' errors may be larger. The scale of Ti is set in a metallic crystal, and carries over to other materials less well. On such scales r²SCAN's binding energies of gases were off from measurements by -0.1 to +0.1 eV for Sn, -1.2 to -0.3 eV for Ti, -1.1 to -0.3 eV for Cr, +0.3 to +0.4 eV for Fe and +0.2 to +0.9 eV for Co (at most 0.3%), and no other element was tested. A distance between such a line and another element's has that error too, and shifts between like compounds should be surer. On the molecules by which we chose the PAW files, r²SCAN's shifts differed on average from those of all-electron PySCF, whose whole core relaxes, by 0.04 eV for Ge (1%; 5 molecules; 0.10 eV in the final-state part alone), 0.09 eV for Ti (3%; 3 molecules; 0.10 eV in the final-state part alone) and 0.18 eV for Si (7%; 6 molecules; 0.11 eV in the final-state part alone). In tests on Al, Cu or Ru, a line moved by 0.02 eV on average and 0.07 at most with the holes twice as far apart, at the same coverage (6 holes, in PBEsol); by 0.01 eV on average and 0.02 at most with a finer k-mesh (6 holes, in PBEsol); by 0.04 eV on average and 0.14 at most with a cutoff of 600 eV and exact projectors (6 holes, in r²SCAN). At the top of a tall species the holes' distance moved one by 0.11 eV. No thicker slab of a metal was tested. No shift of a surface species from a free molecule was checked against measurements, and such a one also has the error of the face's vacuum level. The lines are for this coverage, and include the field of the species in the other cells. In three PBEsol tests outside metals, a quarter of the coverage moved a line by 0.14 to 0.37 eV, or 14 to 27% of the species' change to the vacuum level. A line also depends on its structure: bonds 0.02 Å shorter moved one molecule's Hf 4f by 0.22 eV.", "doubts_on_the_structure": ["It counts as whole, but has 2 Ge–H bonds stretched by over 18%, and so has gone part of the way to a reaction."], "substrate": {"about": "Its own lines are of a hole in a supercell of 108 atoms of the bulk crystal, at the slab's calculated lattice. The scales' crystals have lattices of their own, so even a pure metal's line can differ a little from the one that sets its scale.", "binding_energy_eV": {"Ti 2p3/2": {"r²SCAN": 453.35, "RPBE": 453.39, "PBEsol": 453.36}, "Si 2p3/2": {"r²SCAN": 98.97, "RPBE": 99.08, "PBEsol": 99.16}}, "clean_face's_work_function_eV": {"r²SCAN": 3.76, "RPBE": 3.66, "PBEsol": 3.84}, "work_function_with_the_species_in_r²SCAN_eV": 3.99}, "lines": [{"line": "Ge 3d5/2", "atom": "Ge1", "which_is": "Ge in GeH4, bonded to 4 H, and to 2 Si and 2 Ti of the surface", "atoms_like_it_with_itself": 1, "bond_lengths_ang": {"H": [1.54, 1.54, 1.79, 1.8], "surface Si": [2.68, 2.68], "surface Ti": [2.99, 2.99]}, "height_over_the_clean_face's_outermost_heavy_atom_ang": 2.0, "binding_energy_eV": {"r²SCAN": 29.89, "RPBE": 29.93, "PBEsol": 29.91}, "shifts": [{"from": "free GeH4's Ge bonded to 4 H", "eV": {"r²SCAN": -3.2, "RPBE": -3.26, "PBEsol": -3.1}, "initial-state_part_in_r²SCAN_eV": 0.19, "final-state_part_in_r²SCAN_eV": -3.39}], "in_r²SCAN": {"bader_charge_without_and_with_the_hole_e": [0.96, 0.83], "species'_gain_of_bader_electrons_with_the_hole": 0.87, "correction_for_the_hole's_images_already_included_eV": 0.0}}, {"line": "Ti 2p3/2", "atom": "Ti2", "which_is": "surface Ti bonded to H and 8 Si, and to Ge of the species", "atoms_like_it_with_itself": 2, "bond_lengths_ang": {"H": [1.87], "Si": "2.55 to 3.01", "species Ge": [2.99]}, "height_over_the_clean_face's_outermost_heavy_atom_ang": 0.0, "binding_energy_eV": {"r²SCAN": 453.98, "RPBE": 453.96, "PBEsol": 453.91}, "shifts": [{"from": "the substrate's own line", "eV": {"r²SCAN": 0.62, "RPBE": 0.57, "PBEsol": 0.55}, "initial-state_part_in_r²SCAN_eV": 0.95, "final-state_part_in_r²SCAN_eV": -0.33}], "in_r²SCAN": {"bader_charge_without_and_with_the_hole_e": [1.3, 0.9], "correction_for_the_hole's_images_already_included_eV": 0.0}}, {"line": "Si 2p3/2", "atom": "Si3", "which_is": "surface Si bonded to 4 Ti and 3 Si, and to Ge of the species", "atoms_like_it_with_itself": 2, "bond_lengths_ang": {"Ti": [2.48, 2.63, 2.77, 2.82], "Si": [2.53, 2.57, 2.58], "species Ge": [2.68]}, "height_over_the_clean_face's_outermost_heavy_atom_ang": -0.1, "binding_energy_eV": {"r²SCAN": 99.09, "RPBE": 99.18, "PBEsol": 99.29}, "shifts": [{"from": "the substrate's own line", "eV": {"r²SCAN": 0.11, "RPBE": 0.1, "PBEsol": 0.14}, "initial-state_part_in_r²SCAN_eV": 0.33, "final-state_part_in_r²SCAN_eV": -0.22}], "in_r²SCAN": {"bader_charge_without_and_with_the_hole_e": [-0.53, -1.09], "correction_for_the_hole's_images_already_included_eV": 0.0}}], "agreement_of_the_functionals": {"shifts_whose_sign_they_agree_on": 2, "shifts_whose_sign_they_disagree_on": 0, "other_shifts_within_0.1_eV_of_zero_in_one_or_more": 1, "their_mean_span": "0.09 eV, or 7% of the shifts' mean size"}, "clean_face's_top_atoms'_binding_energies_in_r²SCAN_eV": ["Si bonded to 2 Si and 4 Ti, 0.1 Å deep: 99.04", "Ti bonded to 8 Si, 0.1 Å deep: 453.74", "Ti bonded to 10 Si, 2.2 Å deep: 453.35", "Ti bonded to 10 Si, 2.1 Å deep: 453.68", "Si bonded to 2 Si and 5 Ti, 2.2 Å deep: 99.11"], "structure": {"about": "In Å, with z along the outward normal. The atoms with lines are numbered, and the rest of the species and the slab's nearest atoms follow.", "cell_ang": [[12.547, 0.0, 0.0], [-1.763, 12.492, 0.0], [0.0, 0.0, 20.0]], "atoms": ["Ge1 0.00 0.00 0.00", "Ti2 0.44 2.20 -1.97", "Si3 1.62 -0.36 -2.10", "H -0.53 -1.71 -0.17", "H -1.20 0.29 0.92", "H 0.53 1.71 -0.17", "H 1.21 -0.30 0.92", "Ti -0.44 -2.20 -1.97", "Ti 1.79 -1.58 -4.26", "Si 2.37 -2.78 -2.05", "Si 0.93 1.00 -4.17", "Si 3.24 1.63 -2.09", "Si -0.33 4.70 -2.08", "Ti 4.21 -0.79 -2.12", "Si 0.01 3.59 -4.20", "Si -1.62 0.36 -2.10", "Si -2.36 2.77 -2.05", "Si 3.57 0.51 -4.23", "Si 2.19 4.64 -2.09", "Ti -1.79 1.57 -4.26", "Ti 2.70 3.12 -4.15", "Si -3.24 -1.64 -2.09", "Si -0.93 -1.00 -4.17"]}, "run_times": ["the ground state of a slab in VASP, in PBEsol and then RPBE and then r²SCAN (101 atoms): 3,858 s on 16 vCPUs (AMD EPYC).", "a core hole of a slab in VASP, in PBEsol and then RPBE and then r²SCAN, 3 runs (101 atoms): 1,882 to 4,115 s each on 16 vCPUs (AMD EPYC, Intel Xeon)."]}